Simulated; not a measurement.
{"formula": "AcI3", "space_group": "P6_3/m", "property": "relaxed structure and formation energy", "method": {"name": "r²SCAN+rVV10", "program": "our DFT code", "known_error": "On compounds with a large volume per atom in our tests, it missed measured formation enthalpies by 0.06 eV per atom and volumes by 1.7% on average."}, "notes": ["A learned potential took the relaxation's first steps, and DFT finished it. No distortion of lower symmetry was looked for, except any that an order of spins or orbitals brings, so the crystal may be unstable against one.", "The values with spin–orbit coupling rest on a further run, with no atom moved. All the others leave it out. In our tests on six compounds, our DFT code and VASP differed by 0.01 eV per atom on average in the coupling's effect on the formation energy.", "The hull is built from a list of measured and predicted phases of these elements, in the same method. Most of those were relaxed by a learned potential and then loosely by DFT, which in a few left the potential's cell as it was.", "The formation energy is relative to fcc Ac and solid I₂.", "Actinium has no stable isotope, so this crystal is radioactive.", "The gap of a halide in r²SCAN+rVV10 is typically 25 to 35% too narrow, by our tests.", "With spin–orbit coupling a gap in r²SCAN+rVV10 is usually too narrow, so it needn't be nearer the real one than the gap without."], "values": {"formation_energy_eV_per_atom": -1.845, "energy_above_hull_meV_per_atom": 0, "cohesive_energy_eV_per_atom": 3.89, "band_gap_eV": 3.26, "gap_is_direct": true, "least_direct_gap_eV": 3.26, "density_g_per_cm3": 6.03, "volume_Å3_per_atom": 41.81, "magnetic_order": "none", "formation_energy_with_spin_orbit_eV_per_atom": -1.822, "band_gap_with_spin_orbit_eV": 2.89, "least_direct_gap_with_spin_orbit_eV": 2.89, "dimensions_of_bonding": 3, "is_polar": false, "nearest_neighbours_Å": {"Ac–I": 3.42}, "neighbours": {"Ac": "9 I (6 at 3.42 and 3 at 3.51 Å) [AcI₉ tricapped trigonal prism]", "I": "3 Ac (2 at 3.42 and 1 at 3.51 Å)"}, "lowest_mixture_of_other_formulas": [{"formula": "Ac2I5", "space_group": "P2_1/m", "share_of_atoms": 0.875, "formation_energy_eV_per_atom": -1.757, "structure_is_by_analogy": true}, {"formula": "I2", "share_of_atoms": 0.125}], "energy_above_that_mixture_meV_per_atom": -307}, "structure": {"cell": {"a": 8.85, "c": 4.931}, "sites": [["Ac", "2c", "1/3", "2/3", 0.25], ["I", "6h", 0.3823, 0.0855, 0.25]], "relaxed_in": "r²SCAN+rVV10", "before_relaxation": {"source": "a calculated one from the Alexandria database", "space_group": "P6_3/m", "cell": {"a": 9.006, "c": 4.924}, "sites": [["Ac", "2c", "1/3", "2/3", 0.25], ["I", "6h", 0.3871, 0.0872, 0.25]]}}, "notes_on_the_results": {"notes": ["Through its 9 I, Ac shares faces with 2 Ac, and edges with 6 Ac.", "Another structure of this formula, one built by analogy with a form of LaI₃, in space group Cmcm, lies 6 meV per atom above the crystal.", "The relaxed crystal is itself among the listed phases, one built by analogy with a form of AcBr₃.", "No moments survive from a start with parallel spins.", "The band gap is direct, at Γ."]}, "run_times": {"relaxation_and_ground_state": ["The learned potential PET-MAD, first guess at the structure, which DFT may not use (8 atoms): 10 s on 4 vCPUs (Intel Xeon).", "Our DFT code, r²SCAN+rVV10 single point, 2 runs (8 atoms): 21 s (36 k-points) and 46 s (45 k-points, spin-polarised) on 4 vCPUs (AMD EPYC).", "Our DFT code, r²SCAN+rVV10 relaxation (8 atoms, 45 k-points, 10 steps): 2.3 min on 4 vCPUs (AMD EPYC).", "Our DFT code, r²SCAN+rVV10 relaxation (8 atoms, 200 k-points, 2 steps): 22 s on 16 vCPUs (AMD EPYC).", "Our DFT code, r²SCAN+rVV10 single point with band energies (8 atoms, 45 k-points, bands at 57 k-points): 16 s on 16 vCPUs (Intel Xeon).", "Our DFT code, r²SCAN+rVV10 single point with band energies (8 atoms, 45 k-points, bands at 3 k-points): 22 s on 4 vCPUs (AMD EPYC).", "Our DFT code, r²SCAN+rVV10+SOC single point with band energies, 2 runs (8 atoms, 36 k-points): 44 s (bands at 6 k-points) and 3.5 min (with a search for the band edges over many further k-points) on 16 vCPUs.", "Together these used 94 vCPU-minutes."]}}